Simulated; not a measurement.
{"formula": "K4SrSi3O9", "space_group": "Ama2", "property": "refractive index and optical absorption", "method": {"name": "r²SCAN by independent particles, moved to HSE06's gap, without excitons, local fields, phonons or spin–orbit coupling", "program": "dft", "known_error": "In our tests on 54 crystals with direct gaps over 1.2 eV, it missed the refractive index measured below the gap by 3% on average, while Abbe numbers were about a quarter too high, and absorption near the edge was often only half the measured."}, "notes": ["The remaining notes are on the crystal's structure and ground state.", "The gap in r²SCAN is typically 20 to 30% too narrow, by our tests."], "values": {"refractive_index_at_long_wavelengths": 1.58, "electronic_permittivity": 2.5, "refractive_index_at_589_nm": 1.59, "refractive_index_at_589_nm_by_polarisation": {"along a": 1.59, "along b": 1.59, "along c": 1.6}, "birefringence_at_long_wavelengths": 0.005, "birefringence_at_589_nm": 0.005, "abbe_number": 68, "onset_of_direct_absorption_at_1_per_μm_eV": 6.74, "onset_above_band_gap_eV": 0.77, "onset_of_direct_absorption_at_10_per_μm_eV": 7.79, "direct_absorption_at_589_nm_per_μm": 0, "efficiency_of_an_ideal_solar_cell_0.5_μm_thick_by_direct_absorption_percent": 0.0}, "structure": {"cell": {"a": 10.999, "b": 7.945, "c": 11.919}, "sites": [["K", "4a", 0, 0, 0], ["K", "4a", 0, 0, 0.4441], ["K", "4b", 0.25, 0.0539, 0.6566], ["K", "4b", 0.25, 0.2234, 0.9491], ["Sr", "4b", 0.25, 0.4901, 0.7099], ["Si", "4b", 0.25, 0.2758, 0.4089], ["Si", "8c", 0.0311, 0.3057, 0.2305], ["O", "4a", 0, 0, 0.6847], ["O", "4b", 0.25, 0.074, 0.4192], ["O", "4b", 0.25, 0.378, 0.524], ["O", "8c", 0.0903, 0.2802, 0.778], ["O", "8c", 0.1027, 0.2134, 0.1314], ["O", "8c", 0.1289, 0.3385, 0.3362]], "relaxed_in": "r²SCAN", "starting_structure": "a calculated one from the Materials Project"}, "ground_state": {"method": "r²SCAN", "program": "dft", "energy_above_hull_meV_per_atom": 0, "magnetic_order": "none"}, "notes_on_the_results": {"notes": ["Every transition is moved up by 1.04 eV, which makes the least direct gap 6.00 eV, as in HSE06. The band gap in HSE06 is 5.97 eV, and without phonons nothing is absorbed between the two.", "The transition across r²SCAN's least direct gap, at Γ, is weak: its Kane energy 2|p|²/m is 0.18 eV, as a mean over polarisations (0.55 along a, 0.00 along b and 0.00 along c). That is summed over the 2 transitions within about 0.03 eV of the lowest. The first transition at that point whose mean Kane energy is 1 eV or more lies 0.97 eV higher.", "Direct absorption that is under 1 per μm, but can still matter in a thick piece, begins at the least direct gap of 6.00 eV.", "Some polarisation reaches 1 per μm at 6.42 eV, and at 6.81 eV all of them do, a spread of 0.38 eV. By axis, it is first reached at 6.42 eV along a, 6.81 eV along b and 6.70 eV along c.", "Up to 13 eV, the mean ε₂, smoothed, has a peak of 2.6 at 10.2 eV.", "The onsets share the error of HSE06's gap. In our tests on crystals other than halides to which it gave 4 to 6 eV, HSE06 missed 14 measured band gaps by 0.4 eV on average, nearly always too narrow, and 28 edges of absorption by as much, either way."]}, "run_times": {"this_property": ["HSE06 single point with band energies (34 atoms, 16 k-points, bands at 4 k-points): 60 s on 16 vCPUs (AMD EPYC).", "r²SCAN single point with independent-particle optics, 2 runs (34 atoms, 32 k-points): 58 s (1 k-point for the optics, 77 empty bands) and 14 min (118 empty bands) on 4 vCPUs (AMD EPYC).", "Together these used 76 vCPU-minutes."]}}